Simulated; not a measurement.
{"formula": "Y4PdSe2S", "space_group": "P2/m", "property": "optical response and colour of a metal", "method": {"name": "r²SCAN", "program": "dft", "known_error": "In our tests on 21 metals, its reflectance near 633 nm missed the measured one by 4 percentage points in the median, but by 19 to 28 in copper, TiN and AuAl₂, and in an earlier test by 38 in VN."}, "notes": ["The spectrum is that of independent particles, without local fields or spin–orbit coupling. The free electrons' damping isn't calculated, but taken as 0.1 eV. The transitions between bands are smeared by 0.1 eV, and their lifetimes, which would smooth peaks and dips, are left out.", "A reflectance is a flat surface's at normal incidence, and the colour is that of its mirror reflection in daylight. They and ε are means over polarisations. The film is free-standing and has that mean ε, and the sunlight is AM1.5G. The sphere is far smaller than the wavelength, and a value for a range is a mean over photon energy.", "The lowest plasmon is taken as the first energy at which ε₁ rises through zero with an ε₂ under 2, or under 5 if that zero is sharp. The strongest peak of energy loss can lie far higher. Over 8 eV ε₁ often grazes zero, so the plasmon can be many eV wide, and another zero could have counted. Its energy hasn't been tested against measurement."], "structure": {"cell": {"a": 7.088, "b": 3.973, "c": 7.073, "beta": 109.18}, "sites": [["Y", "2m", 0.2375, 0, 0.7425], ["Y", "2n", 0.2333, 0.5, 0.2415], ["Pd", "1a", 0, 0, 0], ["Se", "1e", 0.5, 0.5, 0], ["Se", "1g", 0.5, 0, 0.5], ["S", "1f", 0, 0.5, 0.5]], "relaxed_in": "r²SCAN", "starting_structure": "a calculated one from the Alexandria database"}, "values": {"unscreened_plasma_energy_of_free_electrons_eV": 2.93, "least_unscreened_plasma_energy_over_polarisations_eV": 2.58, "polarisation_of_plasmon_and_onset": "in the direction in which the crystal conducts best", "lowest_plasmon_eV": 12.67, "interband_onset_eV": null, "reflectance_percent": {"450 nm": 31, "550 nm": 29, "633 nm": 34, "650 nm": 35}, "permittivity_at_633_nm": {"ε1": 1.3, "ε2": 7.3}, "interband_ε2": {"0.5 eV": 43, "0.75 eV": 32, "1 eV": 21, "1.25 eV": 12, "1.5 eV": 8.3, "2 eV": 7.2, "3 eV": 5.2, "5 eV": 6.9}, "colour_CIELAB": {"L*": 62, "a*": 3, "b*": 1, "C*": 3}, "sunlight_absorbed_by_an_opaque_piece_percent": 54, "daylight_through_a_10_nm_film_percent": 53, "width_of_hyperbolic_range_eV": 0.0, "absorption_of_a_small_sphere_in_water_um2_per_um3": {"400 to 700 nm": 24, "700 to 1350 nm": 13}, "mean_interband_ε2_from_800_to_2500_nm": 22}, "ground_state": {"method": "r²SCAN", "program": "dft", "energy_above_hull_meV_per_atom": 33, "magnetic_order": "none"}, "notes_on_the_results": {"notes": ["The free electrons' plasma energy is 2.93 eV (3.4 at 49° from a, 2.8 along b and 2.6 at 29° from c). The plasmon is given for light polarised in the direction in which the crystal conducts best. That polarisation's ε₁ first rises through zero at 1.78 eV, but with an ε₂ of 5.6 that is too damped to count as a plasmon. The lowest zero that is sharp, or has little loss, is the plasmon at 12.67 eV.", "Up to 8 eV, the mean ε₂ of the transitions between bands has a local peak of 8.0 at 6.0 eV. For light polarised in the direction in which the crystal conducts best, the ε₂ of the transitions between bands is already over 1 at 0.3 eV, the lowest energy that is looked at, so no onset is given. A clear window, in which it stays under 1 just above the plasmon, is looked for only where the plasmon lies under 5 eV.", "At 633 nm, by axis, ε is −0.55 + 4.8i along b, 1.3 + 6.6i at 36° from a and 3.2 + 11i at 17° from c. Depending on the polarisation, the reflectance runs from 31 to 39%, a contrast of 8 points.", "Between 0.5 and 5 eV, a small sphere of it in water absorbs with its most prominent peak at 2.96 eV, where its cross-section for each volume is 29 μm² per μm³ and ε is 0.96 + 6.5i for the polarisation that absorbs most. The sphere's plasmon needs ε₁ near −3.5 and a small ε₂.", "From 6.40 eV to 7.25 eV, ε₁ is negative for one polarisation and positive for another, and that is the widest of several such stretches. But to count as hyperbolic it has to be larger in size than ε₂ in both, and no such range is 0.05 eV wide. Within that stretch it comes nearest at 6.87 eV, where ε is −1.0 + 6.3i along b and 1.2 + 7.3i at 7° from c."]}, "run_times": {"this_property": ["r²SCAN single point with independent-particle optics (8 atoms, 324 k-points, 129 bands, k·p interpolation between the k-points): 2.3 min on 4 vCPUs (AMD EPYC)."]}}